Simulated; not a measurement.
{"formula": "CaRh2GeSi", "space_group": "I4mm", "property": "band gap", "method": {"name": "HSE06, without phonons or spin–orbit coupling", "program": "dft", "known_error": "In our tests HSE06 closed several narrow gaps, of up to 0.3 eV, and an optical one of 0.75 eV. A zero can also be false where the real crystal has a lower symmetry."}, "values": {"band_gap_eV": 0.0}, "structure": {"cell": {"a": 4.105, "c": 10.217}, "sites": [["Ca", "2a", 0, 0, 0], ["Rh", "4b", 0, 0.5, 0.2448], ["Ge", "2a", 0, 0, 0.3772], ["Si", "2a", 0, 0, 0.6312]], "relaxed_in": "r²SCAN", "starting_structure": "a calculated one from the Open Quantum Materials Database"}, "ground_state": {"method": "r²SCAN", "program": "dft", "energy_above_hull_meV_per_atom": 0, "band_gap_eV": 0.0, "magnetic_order": "none"}, "run_times": {"this_property": ["HSE06 single point with band energies (5 atoms, 243 k-points, bands at 7 k-points): 85 s on 16 vCPUs (AMD EPYC)."]}}